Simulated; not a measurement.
{"formula": "In4AsP3", "space_group": "P-43m", "property": "a dopant's or impurity's charge states, levels and formation energy", "of": {"defect": "Sb on P's site"}, "series": ["Guests on P's site in In4AsP3 (P-43m)", "Sb on P's site in different crystals"], "results": {"r²SCAN+rVV10": {"method": {"name": "r²SCAN+rVV10 supercell at one k-point, searched from several starting structures in PBEsol, corrected for its size, and set against HSE06's band edges, with the energies of the states that are stable or nearly so from a larger supercell of 96 atoms at four k-points", "program": "VASP 6.6.1 for the supercells and the alignment of the band edges, and our DFT code for the host's permittivities, gap in HSE06 and competing phases, with our own scripts for the search, the relaxations and the size correction", "known_error": "As it's run here, against 16 measured levels of s and p elements on a site (12 in Si or Ge), this method was 0.09 eV off on average, or 7% of the gap (34% at worst), where guessing mid-gap is 31% off. That passed our mark. It gave no value for 2 more. The tests of the method as it's run here weren't blind: the calculation, and our rules for which values count, were refined after results on those cases had been seen, though nothing was fitted to them. Formation energies were checked only for 8 interstitial 3d metals in Si, and were 0.43 eV (16%) from measured ones on average, and mostly too low.", "formation_energies": "They are VASP's, all shifted by under 0.01 eV, which is our DFT code's difference from it on single points at a charge of 0, each with its own elements. That is because VASP's PAW files here are lighter."}, "values": {"host_band_gap_in_HSE06_eV": 1.15, "stable_charges": [0], "transition_levels": [], "formation_energy_with_fermi_level_at_valence_band_top_eV": {"+1": 0.78, "0": 0.28}, "formation_energy_with_fermi_level_in_mid_gap_eV": 0.28, "growth_for_these_energies": {"favours_the_defect": "most", "chemical_potentials_from_elements_at_0_K_eV": {"Sb": -0.41, "P": -0.7}, "in_equilibrium_with": ["solid InSb from the Materials Project", "solid InP from the Materials Project"]}}, "bader_charges": {"method": "Bader's partition of r²SCAN+rVV10's density in our DFT code, on VASP's structures and spins, in units of e. They are usually much smaller than formal charges.", "by_the_cell's_charge": {"0": {"guest": -0.57, "atom_that_it_replaces": -0.96, "nearest_neighbours": [{"element": "In", "count": 4, "mean_charge": 0.82, "in_the_perfect_crystal": 0.93}]}}}, "second_code": {"method": "Our DFT code repeated the stable states in r²SCAN+rVV10 as single points on VASP's structures and spins, with its own PAW files and its own energies of the elements. It then searched each for a lower electronic state, with the spin free and the atoms held. The structures, the band edges, any change in a larger supercell and any hydrogen-like estimate are taken from the first calculation, so those aren't checked.", "formation_energy_from_the_elements_in_mid_gap": {"VASP_eV": 0.57, "dft_eV": 0.57, "difference_as_percent": 0.0}, "search_by_charge": {"0": "It found no state more than 0.05 eV lower."}}}, "HSE06": {"method": {"name": "HSE06 supercell at one k-point, with the atoms relaxed from where r²SCAN+rVV10 left them after a search in PBEsol, and corrected for its size, with r²SCAN+rVV10's changes of energy in a larger supercell of 96 atoms at four k-points", "program": "Our DFT code, after the semilocal runs in VASP 6.6.1, with our own scripts for the search, the relaxations and the size correction", "known_error": "As it's run here, against 18 measured levels of s and p elements on a site (13 in Si or Ge), this method was 0.08 eV off on average, or 9% of the gap (36% at worst), and mostly too high, where guessing mid-gap is 32% off. That passed our mark. The tests of the method as it's run here weren't blind: the calculation, and our rules for which values count, were refined after results on those cases had been seen, though nothing was fitted to them."}, "values": {"host_band_gap_eV": 1.15, "stable_charges": [0], "transition_levels": []}}, "DD-RSH-CAM": {"method": {"name": "DD-RSH-CAM supercell at one k-point, with the atoms relaxed from where r²SCAN+rVV10 left them after a search in PBEsol, and corrected for its size, with r²SCAN+rVV10's changes of energy in a larger supercell of 96 atoms at four k-points", "program": "Our DFT code, after the semilocal runs in VASP 6.6.1, with our own scripts for the search, the relaxations and the size correction", "known_error": "As it's run here, against 16 measured levels of s and p elements on a site (13 in Si or Ge), this method was 0.10 eV off on average, or 10% of the gap (42% at worst), and mostly too high, where guessing mid-gap is 31% off. That passed our mark. It gave no value for 2 more. The tests of the method as it's run here weren't blind: the calculation, and our rules for which values count, were refined after results on those cases had been seen, though nothing was fitted to them."}, "values": {"host_band_gap_eV": 1.18, "stable_charges": [0], "transition_levels": []}}}, "agreement": "The functionals r²SCAN+rVV10, HSE06 and DD-RSH-CAM agree that this defect stays neutral, with no donor or acceptor level. These results aren't independent: the hybrids start from r²SCAN+rVV10's structures and spins, or from each other's, and try no other charge, and r²SCAN+rVV10 takes HSE06's band edges.", "formation_energy_from_the_elements_in_mid_gap": {"about": "The guest comes from its element at 0 K, and any atom that it replaces returns to its own, so no compound limits their chemical potentials. The Fermi level is in the middle of HSE06's gap, and each method has its own lowest charge there. The elements have r²SCAN's structures and magnetic orders in each method, but for weak moments and moves worth under 0.05 eV, and any change that r²SCAN found in a larger supercell is added in each. Unless it's noted otherwise, the r²SCAN and rev-vdW-DF2 values are VASP's, shifted by our DFT code's difference from it on single points in r²SCAN. The HSE06 value comes from the same code and supercells as its levels, with no dispersion forces. The rev-vdW-DF2 value comes from single points in VASP on r²SCAN's structures and spins, at each charge within 0.5 eV of the lowest in r²SCAN. HSE06's and rev-vdW-DF2's formation energies haven't been checked against measurements.", "r²SCAN+rVV10": {"program": "VASP, shifted towards our DFT code", "charge": 0, "energy_eV": 0.57}, "HSE06": {"program": "our DFT code", "charge": 0, "energy_eV": 0.57, "by_charge_with_fermi_level_at_valence_band_top_eV": {"0": 0.57}}, "rev-vdW-DF2": {"program": "VASP, shifted towards our DFT code", "charge": 0, "energy_eV": 0.68}, "agreement": {"on_the_sign": "they agree", "spread_eV": 0.11, "spread_as_percent_of_the_mean_size": 18}}, "explaining_quantities": {"about": "These are for the first supercell, and the charges that came out stable, except those whose energy is only an estimate. Each functional relaxes from the last one's structure, and stops once it's predicted to gain under 8 meV more (16 in r²SCAN, after its first step), so distances may be a few hundredths of an Å off its own minimum, or still the last one's. One k-point can split bonds that should be equal, by as much as 6% for a soft centre in a narrow gap, and so a splitting of that size doesn't show a real distortion. A guest's move off its site may be false too. Orbitals are Kohn–Sham ones at the supercell's one k-point, which misses the band edges, and count from that functional's own valence-band top with no correction for the cell's charge, so they aren't transition levels. The nearest atoms needn't all be bonded.", "host_band_edges_on_r²SCAN+rVV10's_structure_with_the_mean_potentials_aligned": {"r²SCAN+rVV10": {"valence_band_top_eV": 0.0, "conduction_band_bottom_eV": 0.81}, "HSE06": {"valence_band_top_eV": -0.21, "conduction_band_bottom_eV": 0.93}}, "host_static_permittivity_in_r²SCAN_principal_values": [13.2, 13.2, 13.2], "r²SCAN+rVV10": {"moments_and_shares": "within VASP's atomic spheres", "nearest_atoms_of_the_replaced_atom_Å": {"In": [2.56, 2.56, 2.56, 2.56]}, "by_charge": {"0": {"no_atom_moved_in_this_functional": true, "nearest_atoms_Å": {"In": [2.74, 2.74, 2.74, 2.74]}, "guest_off_its_site_Å": 0.01, "largest_move_of_a_host_atom_Å": 0.19, "the_cell's_moment_μB": 0, "highest_filled_orbital": {"eV": -0.47, "percent_on_the_guest": 13}, "lowest_empty_orbital": {"eV": 2.11, "percent_on_the_guest": 0}}}}, "HSE06": {"moments_and_shares": "Hirshfeld's and Voronoi's, in our DFT code", "nearest_atoms_of_the_replaced_atom_Å": {"In": [2.56, 2.56, 2.56, 2.56]}, "by_charge": {"0": {"no_atom_moved_in_this_functional": true, "nearest_atoms_Å": {"In": [2.74, 2.74, 2.74, 2.74]}, "guest_off_its_site_Å": 0.01, "largest_move_of_a_host_atom_Å": 0.19, "the_cell's_moment_μB": 0, "highest_filled_orbital": {"eV": -0.5, "percent_on_the_guest": 14}, "lowest_empty_orbital": {"eV": 2.52, "percent_on_the_guest": 1}}}}, "DD-RSH-CAM": {"moments_and_shares": "Hirshfeld's and Voronoi's, in our DFT code", "nearest_atoms_of_the_replaced_atom_Å": {"In": [2.56, 2.56, 2.56, 2.56]}, "by_charge": {"0": {"nearest_atoms_Å": {"In": [2.76, 2.76, 2.76, 2.76]}, "guest_off_its_site_Å": 0.0, "largest_move_of_a_host_atom_Å": 0.2, "the_cell's_moment_μB": 0, "highest_filled_orbital": {"eV": -0.47, "percent_on_the_guest": 16}, "lowest_empty_orbital": {"eV": 2.55, "percent_on_the_guest": 1}}}}}, "structure": {"host": {"relaxed_in": "r²SCAN+rVV10", "relaxed_by": "our DFT code", "cell": {"a": 5.934}, "sites": [["In", "4e", 0.2539, 0.2539, 0.2539], ["As", "1a", 0, 0, 0], ["P", "3c", 0, 0.5, 0.5]], "starting_structure": "an ordered model of a disordered alloy, made by putting other elements into a structure from the Materials Project or the Crystallography Open Database and relaxing it with the learned potential PET-OMat"}, "defect_in_r²SCAN+rVV10": {"supercell_vectors_Å": [[-5.934, -5.934, 5.934], [-5.934, 5.934, 5.934], [-5.934, 0.0, -11.868]], "the_16_nearest_atoms_from_the_guest_by_charge_Å": {"0": [["In", 1.62, -1.57, -1.56], ["In", -1.61, -1.58, 1.56], ["In", 1.62, 1.57, 1.56], ["In", -1.61, 1.57, -1.57], ["P", -3.0, 0.0, 2.98], ["P", 3.01, 0.0, -2.99], ["P", -3.0, 3.0, -0.01], ["P", 3.01, 0.0, 3.0], ["As", 0.0, 3.01, 3.0], ["P", 3.01, 3.0, -0.01], ["P", -3.0, -0.01, -3.01], ["As", 0.01, -3.01, 3.0], ["As", 0.0, -3.01, -3.01], ["As", 0.01, 3.01, -3.01], ["P", -3.01, -3.01, -0.01], ["P", 3.02, -3.01, -0.01]]}}}, "notes": {"on all the methods": ["Charges from +4 to −2 were calculated, in a supercell of 48 atoms whose images lie 10.3 Å apart. There, at one mean-value k-point, away from Γ, VASP relaxed 33 defect structures with PBEsol, and then, with r²SCAN+rVV10, the best at each charge that the defect held. A relaxation stops, often at its first step in the second functional, once it is predicted to gain under 4 meV more in the first or 8 meV in the second (16 after its first step), and that gain is counted. One that runs out of steps may have up to 50 meV left. The size correction (after Kumagai and Oba) uses a static permittivity of 13.2. Of the structures in PBEsol, 8 began from random distortions, at charges of +1 and 0. Where PBEsol left other forms near the best there, the lowest few were relaxed in r²SCAN+rVV10 too. Last, two in PBEsol began from the best structure of a nearby charge. That stage found no clearly lower state that is counted.", "An electron that might trap itself beside it wasn't sought.", "Only the nearest neighbours are listed, so longer bonds may be left out.", "Every value leaves out spin–orbit coupling, which in r²SCAN+rVV10 narrows the host's gap by 0.05 eV (6%).", "The host was relaxed with its symmetry kept. On a coarser k-mesh that both codes took, VASP's gap with the supercell's PAW files differs from our DFT code's in HSE06 by −0.004 eV (−0.3%), and in DD-RSH-CAM by −0.033 eV (−2.8%).", "DD-RSH-CAM's share of exact exchange comes from the electronic permittivity in r²SCAN, and wasn't made self-consistent. Fitted to the screening in the random-phase approximation on r²SCAN's bands, its inverse range is 1.20 Å⁻¹.", "The search can still miss a lower structure. In 91 settled defects of a random sample, twelve further random starting structures at each charge that they held lowered the least energy at some Fermi level by over 0.1 eV in 11, in r²SCAN's first supercell. The median of those falls was 0.4 eV (17% of the gap), and the largest 1.9 eV. Counting unstable charges too, 27 of 424 states fell by over 0.1 eV. This record's values include no such further random structures.", "To scale any error here, 0.1 eV is 8.7% of this crystal's gap in HSE06. The tests and other runs of ours that the methods' notes cite mostly used earlier builds of the programs."], "on r²SCAN+rVV10": ["Aligned by the mean electrostatic potential, HSE06's valence-band top lies 0.21 eV below r²SCAN+rVV10's, and its conduction-band bottom 0.12 eV above r²SCAN+rVV10's, whose gap is 0.81 eV with the supercell's settings. Unless it is said below, a deep level stays put while those edges move, so its depth changes by that edge's shift.", "With r²SCAN+rVV10, VASP also relaxed the states that are stable or nearly so in a larger supercell, of 96 atoms whose images lie 14.5 Å apart, and corrected them likewise. That changed their energies by +0.01 eV at 0. In that cell they and the perfect crystal were last relaxed with four k-points in place of one, which by itself changed their energies by up to 0.01 eV. The results include those changes, while the structures are the first cell's. Any other charge takes the change of the nearest one that was repeated. Counting from the valence-band top, the first cell alone gave no level in the gap.", "The defect is neutral at every Fermi level, with no level in the gap. No positive state was found to be stable in the gap (though the crossing (+1/0) lies only 0.50 eV inside the valence band).", "At a charge of 0, it has 4 In at 2.74 Å, where P had 4 In at 2.56 Å.", "These energies put the crystal 4 meV per atom above its competing phases of other formulas, which is within the functional's error, so it is taken as level with them, which narrows the chemical potentials' range or fixes them.", "With the Fermi level at the valence-band top, the formation energy is 3.71 eV at a charge of +4, 2.73 eV at +3 and 1.80 eV at +2. By these runs those charges are never stable, and in a larger cell the defect may not keep them.", "At a charge of +1, where it isn't stable, the last carriers may be the band's own, which only so small a cell holds near the defect.", "The chemical potentials rest on energies at 0 K in r²SCAN+rVV10, by our DFT code, of the elements, the host and any competing phases, each relaxed within its symmetry and searched for lower magnetic states in small cells. Those phases were picked from lists of known and predicted crystals by earlier calculations and learned potentials' estimates, so one may have been missed. Unmeasured cells that seem to be only the host with a little of the guest weren't counted.", "The formation energy depends only on the difference between the two chemical potentials, and other pairs may give the same."], "on HSE06": ["Our DFT code then relaxed the perfect cell and five of the defect's structures in HSE06, on the same lattice but without dispersion forces. The perfect cell's atoms hardly moved. The valence-band top and the gap of 1.15 eV are HSE06's by our DFT code for the crystal's own cell, whose atoms were relaxed likewise, but on a k-mesh and with its symmetry kept. That hardly changed the gap.", "At each structure's end our DFT code searched for a lower electronic state, with the net spin free. The atoms were held in that search, so it can miss a state that is lower only once they have moved. For the states that count it found none more than 0.03 eV lower.", "With r²SCAN+rVV10, VASP also relaxed the states that are stable or nearly so in a larger supercell, of 96 atoms whose images lie 14.5 Å apart, and corrected them likewise. That changed their energies by +0.01 eV at 0. In that cell they and the perfect crystal were last relaxed with four k-points in place of one, which by itself changed their energies by up to 0.01 eV. HSE06 wasn't run in that cell, and its energies at those charges are given the same changes. Any other charge takes the change of the nearest one that was repeated.", "The defect is neutral at every Fermi level, with no level found in the gap. No positive state was found to be stable in the gap (though the crossing (+1/0) lies only 0.42 eV inside the valence band). No negative state was found to be stable in the gap.", "Counting from the valence-band top, the study from r²SCAN+rVV10's energies, in the same gap, has no level in the gap.", "At a charge of 0, it has 4 In at 2.74 Å, where P had 4 In at 2.56 Å.", "The defect's own relaxation in HSE06 gained 0.10 eV at +4, 0.13 eV at +3, 0.07 eV at +2, 0.01 eV at +1 and 0.00 eV at 0."], "on DD-RSH-CAM": ["Our DFT code then relaxed the perfect cell and five of the defect's structures in DD-RSH-CAM, on the same lattice but without dispersion forces. The perfect cell's atoms hardly moved. The valence-band top and the gap of 1.18 eV are DD-RSH-CAM's by our DFT code for the crystal's own cell, whose atoms were relaxed likewise, but on a k-mesh and with its symmetry kept. That hardly changed the gap. DD-RSH-CAM's share of exact exchange falls from 100% at short range to 10% at long range, which is the inverse of the crystal's electronic permittivity, and is half way between at 0.4 Å.", "At each structure's end our DFT code searched for a lower electronic state, with the net spin free. The atoms were held in that search, so it can miss a state that is lower only once they have moved. For the states that count it found none more than 0.03 eV lower.", "With r²SCAN+rVV10, VASP also relaxed the states that are stable or nearly so in a larger supercell, of 96 atoms whose images lie 14.5 Å apart, and corrected them likewise. That changed their energies by +0.01 eV at 0. In that cell they and the perfect crystal were last relaxed with four k-points in place of one, which by itself changed their energies by up to 0.01 eV. DD-RSH-CAM wasn't run in that cell, and its energies at those charges are given the same changes. Any other charge takes the change of the nearest one that was repeated.", "The defect is neutral at every Fermi level, with no level found in the gap. No positive state was found to be stable in the gap (though the crossing (+1/0) lies only 0.34 eV inside the valence band). No negative state was found to be stable in the gap.", "Counting from the valence-band top, the study from r²SCAN+rVV10's energies, in HSE06's gap of 1.1 eV, has no level in the gap.", "At a charge of 0, it has 4 In at 2.76 Å, where P had 4 In at 2.56 Å.", "The defect's own relaxation in DD-RSH-CAM gained 0.07 eV at +4, 0.07 eV at +3, 0.03 eV at +2, 0.01 eV at +1 and 0.00 eV at 0."]}, "run_times": ["HSE06 single point, with a search for lower states, in our DFT code (48 atoms): 139 s on 8 vCPUs (AMD EPYC).", "HSE06 relaxation, with a search for lower states, in our DFT code, 6 runs (48 atoms): 65 to 955 s each on 8 vCPUs (AMD EPYC, Intel Xeon).", "HSE06 band edges of the host in our DFT code (8 atoms): 8 s on 16 vCPUs (AMD EPYC).", "HSE06 relaxation of the host's own cell in our DFT code (8 atoms): 31 s on 8 vCPUs (Intel Xeon).", "HSE06 band edges of the host in our DFT code (8 atoms): 15 s on 8 vCPUs (AMD EPYC).", "DD-RSH-CAM single point, with a search for lower states, in our DFT code (48 atoms): 132 s on 8 vCPUs (AMD EPYC).", "DD-RSH-CAM relaxation, with a search for lower states, in our DFT code, 6 runs (48 atoms): 64 to 1,389 s each on 8 vCPUs (AMD EPYC, Intel Xeon).", "DD-RSH-CAM band edges of the host in our DFT code (8 atoms): 11 s on 16 vCPUs (AMD EPYC).", "DD-RSH-CAM relaxation of the host's own cell in our DFT code (8 atoms): 18 s on 8 vCPUs (AMD EPYC).", "DD-RSH-CAM band edges of the host in our DFT code (8 atoms): 14 s on 8 vCPUs (AMD EPYC).", "HSE06 single point of a reference in our DFT code, 2 runs (2 to 4 atoms): 9 to 18 s each on 8 vCPUs (AMD EPYC).", "r²SCAN+rVV10 single point, with a search for lower states, in our DFT code, 2 runs (48 atoms): 34 to 68 s each on 8 vCPUs (AMD EPYC, Intel Xeon).", "r²SCAN+rVV10 single point of a reference in our DFT code, 2 runs (2 to 4 atoms): 6 to 18 s each on 8 vCPUs (Intel Xeon)."]}